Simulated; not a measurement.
{"formula": "TiRhSn", "space_group": "Cm", "property": "electric field gradients and quadrupole couplings", "method": {"name": "r²SCAN", "program": "dft", "known_error": "In our tests on 74 crystals, 83 quadrupole couplings of various elements lay typically 10% from the measured ones, and within 25% four times in five, though small ones can be far off."}, "notes": ["The gradients are for atoms at rest. Vzz is the tensor's principal value of largest size. A coupling is the size of eQVzz/h, for the isotope's tabulated quadrupole moment Q (Stone, IAEA, INDC(NDS)-0833, 2021). A site's number counts its element's sites in the structure's order.", "Spin–orbit coupling is left out, which can move the gradients at and beside Sn. In our tests it moved some heavy elements' by next to nothing, and Bi's in Bi₂Se₃ by over half.", "The remaining notes are on the crystal's structure and ground state.", "In an intermetallic compound, boride, carbide or silicide of a transition metal, the gap in r²SCAN can be too wide as well as too narrow."], "caution": "The crystal's structure or ground state is in some doubt; see the notes after the results.", "values": {"sites": {"Ti1": {"Vzz_1e21_V_per_m2": 5.33, "asymmetry": 0.14, "Vzz_axis": "at 54° to its shortest bond (to Rh)", "isotope": "49Ti", "quadrupole_coupling_size_MHz": 31.8, "highest_NQR_line_MHz": 6.81}, "Ti2": {"Vzz_1e21_V_per_m2": -1.32, "asymmetry": 0.06, "Vzz_axis": "towards a neighbouring Rh", "isotope": "49Ti", "quadrupole_coupling_size_MHz": 7.86, "highest_NQR_line_MHz": 1.68}, "Rh1": {"Vzz_1e21_V_per_m2": -6.87, "asymmetry": 0.36}, "Rh2": {"Vzz_1e21_V_per_m2": 5.04, "asymmetry": 0.75}, "Sn1": {"Vzz_1e21_V_per_m2": 4.91, "asymmetry": 0.02}, "Sn2": {"Vzz_1e21_V_per_m2": 21.3, "asymmetry": 0.18}}}, "structure": {"cell": {"a": 7.623, "b": 4.558, "c": 7.379, "beta": 120.02}, "sites": [["Ti", "2a", 0, 0, 0], ["Ti", "2a", 0.0903, 0, 0.5103], ["Rh", "2a", 0.2863, 0, 0.9127], ["Rh", "2a", 0.3385, 0, 0.3526], ["Sn", "2a", 0.5549, 0, 0.7695], ["Sn", "2a", 0.6439, 0, 0.2819]], "relaxed_in": "r²SCAN", "starting_structure": "a calculated one from the Alexandria database"}, "ground_state": {"method": "r²SCAN", "program": "dft", "energy_above_hull_meV_per_atom": 9, "magnetic_order": "none"}, "notes_on_the_results": {"notes": ["The remaining notes are on the crystal's structure and ground state.", "Learned potentials relaxed some other structures of this formula and put them higher, and DFT didn't calculate them, so one may still be lower."]}, "run_times": {"this_property": ["r²SCAN single point with electric field gradients (6 atoms, 375 k-points): 23 s on 4 vCPUs (AMD EPYC)."]}}